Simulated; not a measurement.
{"property": "migration barrier, by several methods", "host": "MgO", "host_structure": "rock-salt", "defect": "interstitial C", "charge": 4, "unpaired_electrons": 0, "definition": "The highest point of the lowest path that was found on which the guest can travel without end in at least one direction, counted from the defect's lowest form (a form is a relaxed local minimum), at a fixed charge and spin. As for diffusion in equilibrium, the path needn't pass through that form, though a guest that starts there has to get out of it first. The guest may take a host atom's site while that atom stays beside it (within 3.3 Å for the lowest form, unless the path has a lower one, and about 4.7 Å on the way, or 0.3 Å more in the larger cell). It leaves out the energy to form the defect, and any trapping at others. That path is r²SCAN's, for travel in all three dimensions. A rough first look in r²SCAN tried the charges +4, +2, 0 and −2. This one was taken as the lowest of those over part of the gap. It needn't be the stable one at a given Fermi level.", "in_every_method": "The structures are r²SCAN's, in fixed supercells on the host's r²SCAN lattice, and the other methods' values are at those. A method shares the doubts of those that it builds on. There is no zero-point, thermal or spin–orbit term, and the two functionals have no added dispersion term. The values are for supercells with no spin polarisation, and a state with opposite moments on two parts of the defect can be lower. A charged cell has a uniform background, and no correction, which would nearly cancel in a barrier.", "check_against_measurements": "The only measured barriers of interstitials in oxides were of H, Li and He in TiO₂, SnO₂ and In₂O₃. The methods agreed far better with each other than with those. The search can miss a lower form or path, which no later method would mend, and a measured barrier can include trapping or be along a harder direction.", "methods": [{"method": "r²SCAN", "program": "dft", "how": "Plane-wave PAW DFT, on the host's r²SCAN lattice, with the supercell fixed and all atoms free. Forms were relaxed from many starts and joined by climbing-image elastic bands, in r²SCAN at 420 eV, in 128 sites with one mean-value k-point. The search then went on from its low forms and hops in 250 sites with the Γ point. In all it took 36 relaxations and 14 bands in r²SCAN. r²SCAN's barrier is from single points on the deciding structures, at 520 eV with one mean-value k-point. Those runs were made earlier, and aren't among the times below.", "known_error": "It missed 5 measured barriers in oxides by 0.42 eV on average (at worst 1.16 too low).", "barrier_eV": 2.61}, {"method": "HSE06", "program": "dft", "how": "r²SCAN's value, plus the change from r²SCAN to HSE06 in self-consistent single points, in 128 sites at 520 eV with one mean-value k-point.", "known_error": "It missed 5 measured barriers in oxides by 0.44 eV on average (at worst 1.17 too low).", "barrier_eV": 2.68}, {"method": "RPA+ on r²SCAN's orbitals", "program": "dft", "how": "r²SCAN's value, plus the change from r²SCAN to exact exchange with random-phase correlation and a local short-range correction, evaluated once on r²SCAN's orbitals. That is for the whole cell of 128 sites at 500 eV, without the cores' correlation, at the one k-point (½, ½, 0).", "known_error": "It missed 5 measured barriers in oxides by 0.47 eV on average (at worst 1.16 too low). Another k-point moved its change by up to 0.24 eV in a test with a small gap, and by 0.03 or less in four others.", "barrier_eV": 2.65, "each_run_with_its_scf": ["42.7 minutes on 32 vCPUs, with 30 GiB", "40.6 minutes on 32 vCPUs, with 30 GiB"]}, {"method": "RPA+ on HSE06's orbitals", "program": "dft", "how": "HSE06's value, plus the change from HSE06 to exact exchange with random-phase correlation and a local short-range correction, evaluated once on HSE06's orbitals. That is for the whole cell of 128 sites at 500 eV, without the cores' correlation, at the one k-point (½, ½, 0).", "known_error": "It missed 5 measured barriers in oxides by 0.47 eV on average (at worst 1.16 too low). Other k-points moved its change by up to 0.05 eV in five hops in Si and Ge.", "barrier_eV": 2.67, "each_run_with_its_scf": ["55.3 minutes on 60 vCPUs, with 44 GiB", "56.4 minutes on 60 vCPUs, with 44 GiB"]}, {"method": "CCSD(T) embedded in RPA+", "program": "dft", "how": "The value in RPA+ on HSE06's orbitals, plus the change when coupled cluster with singles, doubles and perturbative triples replaces it for a region around the defect, in the same cell and at the same k-point. It keeps about 8 to 11 virtual natural orbitals for each occupied one, with an MP2 correction for more. The rest of the crystal stays in RPA+.", "known_error": "It missed 5 measured barriers in oxides by 0.46 eV on average (at worst 1.13 too low). A larger region or more virtual orbitals moved it by up to 0.03 eV in five simple closed-shell hops.", "why_null": "It wasn't run, since a region of whole shells, with all the nearest neighbours of the atoms that change, would have over about 48 occupied orbitals, the limit that was set for these machines' memory.", "barrier_eV": null}], "structures": {"about": "r²SCAN's places in the smaller cell, in Å, of the atoms near the change, at the minimum and then at the saddle, where like atoms are paired by nearness. The saddle needn't lie beside the minimum, so the arrows needn't show a single hop, and an atom's periodic image may be nearer to the guest than the place that is shown.", "unit_cell_ang": [[4.204, 0.0, 0.0], [0.0, 4.204, 0.0], [0.0, 0.0, 4.204]], "supercell_ang": [[0.0, 8.409, 8.409], [8.409, 0.0, 8.409], [8.409, 8.409, 0.0]], "atoms": ["C 0.00 0.00 0.00 → 0.95 0.32 -0.32", "O 3.18 1.04 -1.04 → 2.52 0.88 -0.88", "Mg 1.27 1.27 -1.27 → 1.20 1.81 -1.81", "O 0.81 -0.81 -0.81 → 1.05 -0.96 -0.72", "O 0.81 0.81 0.81 → 1.05 0.72 0.96", "O -0.81 0.81 -0.81 → -0.20 0.87 -0.87", "O -0.81 -0.81 0.81 → -1.05 -1.07 1.07", "O 1.04 1.04 -3.18 → 1.04 0.99 -3.42", "O 1.04 3.18 -1.04 → 1.04 3.42 -0.99", "Mg 3.27 1.04 1.05 → 3.19 1.02 1.12", "Mg 3.27 -1.05 -1.04 → 3.19 -1.12 -1.02", "Mg 5.29 1.06 -1.05 → 5.38 1.06 -1.06", "Mg 3.20 1.05 -3.20 → 3.17 0.99 -3.34", "Mg 3.20 3.20 -1.05 → 3.17 3.34 -0.99", "Mg -1.27 -1.27 -1.27 → -1.10 -1.17 -1.03", "Mg 1.27 -1.27 1.27 → 1.08 -1.29 1.29", "Mg -1.27 1.27 1.27 → -1.10 1.03 1.17", "Mg 1.05 3.20 -3.20 → 1.02 3.43 -3.43", "O 3.14 3.15 -3.14 → 3.01 3.06 -3.06", "O -1.04 3.11 -3.11 → -0.96 3.09 -3.09", "Mg -1.05 1.04 -3.27 → -1.04 1.02 -3.35", "Mg -1.05 3.27 -1.04 → -1.04 3.35 -1.02", "O 3.18 -1.04 1.05 → 3.16 -1.10 1.10", "O 3.11 3.11 1.04 → 3.11 3.12 1.04", "O 3.11 -1.04 -3.11 → 3.11 -1.04 -3.12", "O 5.25 3.15 -1.04 → 5.19 3.12 -1.06", "O 5.26 1.04 -3.15 → 5.19 1.06 -3.12", "O 5.27 1.05 1.05 → 5.21 1.05 1.00", "O 5.27 -1.05 -1.05 → 5.21 -1.00 -1.05", "Mg 1.04 -1.05 -3.27 → 1.05 -1.06 -3.31", "Mg 1.04 3.28 1.05 → 1.05 3.31 1.06"]}, "run_times": ["r²SCAN single point, in the DFT code, 2 runs (129 atoms): 13 to 14 s each on 16 vCPUs (AMD EPYC).", "HSE06 single point, in the DFT code, 2 runs (129 atoms): 52 to 64 s each on 16 vCPUs (AMD EPYC).", "RPA+ single point on r²SCAN's orbitals, in the DFT code, 2 runs (129 atoms): 2,438 to 2,564 s each on 32 vCPUs (AMD EPYC).", "RPA+ single point on HSE06's orbitals, in the DFT code, 2 runs (129 atoms): 3,321 to 3,384 s each on 60 vCPUs (Intel Xeon)."]}